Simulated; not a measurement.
{"film": "amorphous In–Zn oxide (In:Zn = 5:1)", "defect": "one added H", "method": "Plane-wave PAW DFT in VASP 6.6.1, with the potentials In_d, Ga_d_GW, Zn, O and H, at 450 eV, in a periodic amorphous cell of about 72 metal atoms, made self-consistent at the one k-point (¼, ¼, ¼). Each run begins with a rough one in PBEsol, which in a charged cell gives a BRMIX warning, as it starts from neutral atoms. Every run is a single point at a structure that r²SCAN relaxed in our DFT code, in a cell that a learned potential had quenched. A defect's structure is a minimum from a search about one site. It needn't be the lowest there, nor its charge the stable one. The cell has one defect for about 100 O, and a uniform background cancels any charge. Its O are matched to the perfect film's by the least movement, which also names any vacant site, and a distance from the defect is from the nearest of that site and its H. r²SCAN and LAK are meta-GGAs, and HSE06 is a screened hybrid. A shift is a core electron's binding energy, as XPS sees it, less its element's mean in the perfect cell. An initial-state shift has no hole, and is that of the depth of r²SCAN's 1s level, for the metals too. A shift with the hole comes from the cost in total energy of taking an electron from one atom's O 1s, In 3d, Ga 2p or Zn 2p shell and out of the cell, while the valence electrons relax, without spin, and the atoms and the other core electrons are held. That cost less the 1s level's depth is set against its mean over eight O, or two atoms of that metal, drawn at random from the perfect cell, and the difference is added to the initial-state shift. A defect's cell is aligned with the perfect one on the levels of the half of the atoms that lie furthest from the defect. The atoms described are any hydroxyl's O, the nearest metal to any H on metal and, where electrons are trapped, the nearby metal or pair of metals whose spheres gain most s electrons in r²SCAN. Beside an H, those must also match the metals that hold the electrons in our DFT code. If that leaves no O or no metal, the most changed one is added, which is that within 4 Å whose 1s level the defect moves most, up or down. In, Ga and Zn count as bonded to O within 2.65, 2.35 and 2.5 Å, and to H within 2.45, 2.2 and 2.25, and H to O within 1.3.", "film's_making": "The film is modelled by 7 cubic, periodic and stoichiometric cells of 174 atoms, with no surface and no hydrogen of their own. A learned potential cooled each from a melt, at 30 K/ps from 1,900 to 700 K, at no pressure. Most compositions were cooled more slowly, but those like this one then tend to crystallise. 1 more of this film's cells was dropped for beginning to crystallise. r²SCAN relaxed the cells to zero pressure, though a cube keeps a shear stress of about 1 GPa, and aged them: it put a vacancy (neutral, and +2) or a proton at each O, or a hydride beside each metal atom, relaxed, undid that and relaxed again, and kept any form that was over 0.04 eV lower with no O–O or metal–metal bond. A wider search can still find lower ones. A sputtered or ALD film isn't made so, and its structure may differ.", "known_errors": "An initial-state shift can have the wrong sign beside a defect: in our first 450 or so defects, r²SCAN's hole added 0.4 to 1.0 eV at a hydroxyl, and took 0.3 to 1.0 eV from a metal with trapped electrons, 0.2 ± 0.1 from a hydride's metal and 0.1 ± 0.2 from an O beside a vacancy. Beside a charged defect that was alone, with no free carriers, the shifts would be roughly 0.2 eV higher for each positive charge and lower for each negative one, which can be 100% of them, and that isn't added. The few drawn atoms leave the zero of the shifts with a hole unsure by about 0.04 eV, or 8% of a shift of 0.5 eV. In five defects' cells, a cutoff of 600 eV or four k-points moved r²SCAN's shifts by at most 0.01 eV, or 2% of their mean size. Between gases, such shifts were within about 5% of those of PySCF with all electrons, though each metal had only two or three gases. No larger cell was tried, and no second code has repeated a film.", "lab_check": "Against hydroxyls' measured O 1s shifts in eight crystalline hydroxides and oxyhydroxides, r²SCAN's were 14% (0.16 eV) off on average, mostly too small, which passes our bar of 25%. LAK's and HSE06's were 12% off. In amorphous InGaZnO₄, ZnGa₂O₄ and ZnAl₂O₄, seven separations of O 1s from a metal's line, less the same in that metal's own oxide, were 92% (0.23 eV) off in r²SCAN, which misses that bar, though the sources themselves scatter by 0.1 to 0.3 eV. The shifts of metal–metal bonds in GaSe and InSe had the right sign and were 33% too small, but are too few for a test. No shift at a vacancy or a hydride was checked.", "series": "XPS shifts: added H atoms in amorphous In–Zn oxide (In:Zn = 5:1)", "cell": {"name": "cell 6, site 101", "atoms_with_no_defect": "In60 Zn12 O102", "side_Å": 13.24, "film's_density_g/cm³": 6.63}, "charge": "+1", "hydrogen_is": "a hydroxyl", "atoms_within_4_Å_of_the_defect_or_described_below,_by_their_numbers_in_this_cell,_xyz_in_Å": "H 174: 0.00 0.00 0.00; O 120: 0.68 -0.37 0.61; O 138: -1.33 0.91 -0.95; O 97: -1.16 1.07 2.08; In 36: 0.93 1.33 2.06; In 41: -0.48 -1.62 2.08; In 19: 2.18 -1.52 -0.46; O 147: -1.94 -1.79 0.59; O 101: 1.19 -0.94 -2.24; In 48: 0.04 0.78 -2.69; In 9: -2.38 -0.85 -1.30; In 35: -2.04 2.26 0.56; O 137: 1.00 2.35 -1.78; O 140: 0.94 -0.49 3.32; O 82: 1.64 2.96 0.91; O 117: 3.47 0.36 -0.62; O 99: 1.33 -3.42 -0.97; In 56: 2.95 2.38 -1.08; O 77: -1.90 -0.20 -3.49; O 106: -1.70 -2.62 -2.47; O 111: 3.17 1.05 2.19", "atoms": [{"line": "O 1s of atom 120", "is": "a hydroxyl's O", "neighbours_(and_how_many_O_each_metal_has)": "In at 2.17 Å (6 O), In at 2.25 Å (6 O), In at 2.25 Å (5 O); H at 0.987 Å", "from_the_defect_Å": 0.99, "in_the_perfect_film": "In at 2.06 Å (6 O), In at 2.07 Å (5 O), In at 2.13 Å (5 O)", "moved_from_there_Å": 0.25, "initial-state_shift_in_r²SCAN_eV": 0.85, "of_which_the_change_from_the_perfect_film_eV": 1.47, "shift_with_the_hole_eV": {"r²SCAN": 1.63, "LAK": 1.77, "HSE06": 1.63}}, {"line": "In 3d of atom 19", "is": "the most changed metal within 4 Å", "neighbours": "O at 2.12, 2.14, 2.16, 2.17, 2.19 and 2.28 Å; nearest metal In at 3.13 Å", "from_the_defect_Å": 2.7, "in_the_perfect_film": "O at 2.06, 2.14, 2.17, 2.21, 2.22 and 2.30 Å; nearest metal In at 3.12 Å", "moved_from_there_Å": 0.05, "initial-state_shift_in_r²SCAN_eV": -0.37, "of_which_the_change_from_the_perfect_film_eV": 0.27, "shift_with_the_hole_eV": {"r²SCAN": -0.37, "LAK": -0.37, "HSE06": -0.37}}], "other_atoms_within_4_Å": {"columns": "the atom (and its neighbours), its distance from the defect in Å, its initial-state shift in r²SCAN, and the change in that from the perfect film, in eV", "rows": ["O 138 (In3, was In4) 1.87 -0.02 -0.04", "O 97 (In3) 2.61 -0.26 0.05", "In 36 (6 O, was 5 O) 2.62 0.18 0.16", "In 41 (5 O) 2.68 -0.19 0.25", "O 147 (In3) 2.70 -0.42 0.07", "O 101 (In3) 2.71 -0.39 -0.01", "In 48 (6 O) 2.81 -0.54 -0.19", "In 9 (5 O) 2.84 0.24 -0.12", "In 35 (5 O) 3.10 -0.01 0.12", "O 137 (In3) 3.11 -0.30 -0.07", "O 140 (In4) 3.48 0.14 0.15", "O 82 (In4) 3.50 -0.02 0.01", "O 117 (In4) 3.55 -0.05 0.01", "O 99 (In3) 3.79 -0.47 0.04", "In 56 (6 O) 3.94 0.08 -0.01", "O 77 (In3Zn) 3.98 -0.19 -0.01", "O 106 (In3Zn) 3.98 0.61 0.02", "O 111 (In4) 3.99 -0.19 -0.03"]}, "initial-state_shifts_in_r²SCAN_of_the_cell's_101_O_other_than_a_hydroxyl's": {"mean_change_from_the_perfect_film_of_the_12_within_4_Å_eV": 0.02, "greatest_eV": {"here": 0.65, "at_the_same_sites_in_the_perfect_film": 0.65}, "number_over_+0.8_eV": {"here": 0, "at_the_same_sites_in_the_perfect_film": 0}}, "rough_addition_to_the_shifts_beside_the_defect_if_it_were_alone,_with_no_background_or_free_carriers,_as_a_point_charge_in_the_film's_calculated_static_permittivity_eV": 0.16, "mean_seconds_for_one_hole_on_16_vCPUs,_with_the_last_two_starting_from_r²SCAN's_orbitals": {"the start in PBEsol": 237, "r²SCAN": 448, "LAK": 572, "HSE06": 2507}, "run_times": ["r²SCAN ground state, with core levels and field gradients, in VASP, 2 runs (174 to 175 atoms): 584 to 717 s each on 16 vCPUs (AMD EPYC).", "single points with a core hole in r²SCAN, then LAK, then HSE06, in VASP, 2 runs (175 atoms): 3,642 to 3,890 s each on 16 vCPUs (AMD EPYC, Intel Xeon).", "LAK ground state, with core levels and field gradients, in VASP (175 atoms): 592 s on 16 vCPUs (AMD EPYC).", "HSE06 ground state, with core levels and field gradients, in VASP (175 atoms): 2,009 s on 16 vCPUs (Intel Xeon)."]}